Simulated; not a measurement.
{"property": "binding energies and charge levels of a defect pair", "host": "wurtzite GaN", "formula": "GaN", "space_group": "P6_3mc", "defect": "F on a site of N next to Li on a site of Ga", "symbol": "F_N–Li_Ga", "method": "The defects' values and the gaps are calculated by DFT, and not measured. The main ones are the hybrid HSE06's, with r²SCAN's beside them where those were obtained. The program is the DFT code (and for some runs version 0.2.0), a plane-wave PAW code, at 420 eV, with one mean-value k-point in each supercell. In every functional the cell is held at r²SCAN's lattice, and the host's sites and the distances between them are r²SCAN's. At each charge r²SCAN relaxed many starts in the small cell (sites, bonds made or broken, spins and random moves), and the best of those in the main cell. HSE06 then relaxed the best few at the charges that might be stable, with further starts where a carrier might settle on one atom. Charged cells have Kumagai and Oba's correction (Phys. Rev. B 89, 195205), by our own code, with the static permittivity. Band edges are the perfect crystal's in the same functional, a hybrid's from a coarse mesh plus r²SCAN's change to a fine one, and they aren't shifted to the measured gap. As a check of the size, r²SCAN's lowest structures were relaxed again in the large cell. There is no spin–orbit coupling, dispersion term or vibrational energy. Each run's spin is collinear and fixed. Open shells with no net spin were tried only on dangling bonds in a covalent crystal, or where some moments had turned over by themselves. Holes on separate anions were mostly tried only with parallel spins, so their net spin is undecided.", "known_error": "Against 60 measured levels of pairs, most of them in Si and none a deep one in an oxide, this method's HSE06 missed by 0.09 eV on average and by at most 0.42, so close levels or spins may be in the wrong order, and 14 of the 60 came out metastable or at or beyond a band's edge. Against 18 measured binding energies HSE06 missed by 0.21 eV on average and by at most 0.74, nearly always binding too strongly. Other functionals' values weren't checked against measurements. Levels in wide-gap oxides and nitrides are probably less sure, since they move with the share of exact exchange. The large cell moved about 95% of r²SCAN's levels and bindings by 0.09 eV or less, though it tends to move a layered host's further. Searching 61 defects again, with three times the random moves, found a lower state in HSE06 for 5 of them, by 0.2 to 0.5 eV, and at 7 of 183 stable charges.", "definitions": "The two parts are nearest neighbours of their kinds of site, and an interstitial lies beside its partner or on an atom beside it. A binding energy is the separate parts' energy less the pair's, so it's positive where they attract. At a fixed charge the parts share it in the cheapest way that their counted states allow, which may leave a hole (h⁺) or an electron (e⁻) to the crystal. At a given Fermi level each has its own stable charge, and electrons come and go at that level. A neutral defect is the lowest of its neutral state and its charged ones with their carriers given to the crystal, at the band's edge or self-trapped. Each charge has the lowest sites, shape and spin that were found for it, so a level may join states on unlike sites. Levels are thermodynamic. Stable charges, structures and unlabelled values are HSE06's. A level at or just beyond an edge is of a localised state, and may lie inside the real gap, above all where HSE06's is too narrow. Another functional's values are for the same charges, from its own valence band, and may lie outside its own gap. They're left out where no such state was obtained in it, or its lowest isn't counted. A state isn't counted if a carrier has over 30% of its weight spread on the far half of the atoms, so shallow, hydrogen-like levels are missing, and such a donor or acceptor shows as charged across the gap. Nor is one in which the host breaks down at an extreme charge, by joining its anions with more holes than the parts bring or by further atoms leaving their sites, though most that have a milder charge's shape do count, as do most pairs with v_O at +2. Such states weren't searched in full. A state's energy is its cell's less the perfect cell's, with its electrons exchanged at the valence band's top and no reservoir for its atoms. Its nearest atoms are in Å from its middle. An atom's moment is the spin in its share of the cell, which can be a neighbour's dangling bond's. A small v is a vacancy.", "notes_with_values_in_HSE06_unless_they_name_another_method": ["Some of these results are doubtful; see the notes after them."], "band_gap_eV": {"HSE06": 3.2, "r2SCAN": 2.35}, "binding_energies": {"at_fixed_charge": [{"reaction": "F_N(+2) + Li_Ga(-1) → F_N–Li_Ga(+1)", "binding_eV": {"HSE06": 2.02, "r2SCAN": 2.06, "r2SCAN_in_the_large_cell": 2.05}}, {"reaction": "F_N(+2) + Li_Ga(-2) → F_N–Li_Ga(0)", "binding_eV": {"HSE06": 2.88, "r2SCAN": 2.82, "r2SCAN_in_the_large_cell": 2.79}}], "by_fermi_level_in_HSE06": [{"fermi_level": "the valence band's top", "reaction": "F_N(+2) + Li_Ga(+1) + 2 e⁻ → F_N–Li_Ga(+1)", "doubt": "Undecided, since in HSE06 it would move by -0.7 eV with the rearranged states that aren't counted.", "binding_eV": {"HSE06": 1.39}}, {"fermi_level": "mid-gap", "reaction": "F_N(+2) + Li_Ga(-2) → F_N–Li_Ga(0)", "binding_eV": {"HSE06": 2.88}}, {"fermi_level": "the conduction band's bottom", "reaction": "F_N(0) + Li_Ga(-2) → F_N–Li_Ga(0) + 2 e⁻", "binding_eV": {"HSE06": 1.85}}], "between_neutral_defects_in_HSE06": {"binding_eV": {"HSE06": 6.49}, "with_their_carriers_in_the_crystal": []}, "further_apart_in_r2SCAN": {"charge": 0, "about": "Some pairings beyond nearest neighbours, on the nearest pair's kinds of site, each relaxed once at its spin, with no search. A negative energy means that it's bound more strongly.", "pairings": [{"sites_apart_Å": 3.23, "energy_above_the_nearest_pair_eV": {"r2SCAN": 1.08}}, {"sites_apart_Å": 3.73, "energy_above_the_nearest_pair_eV": {"r2SCAN": 1.32}}, {"sites_apart_Å": 3.74, "energy_above_the_nearest_pair_eV": {"r2SCAN": 1.33}}, {"sites_apart_Å": 3.74, "energy_above_the_nearest_pair_eV": {"r2SCAN": 1.34}}, {"sites_apart_Å": 4.54, "energy_above_the_nearest_pair_eV": {"r2SCAN": 1.36}}, {"sites_apart_Å": 4.54, "energy_above_the_nearest_pair_eV": {"r2SCAN": 1.37}}]}}, "stable_charges_in_HSE06": [1, 0], "charge_transition_levels": [{"transition": "(+1/0)", "above_valence_band_eV": {"HSE06": 0.31, "r2SCAN": -0.05, "r2SCAN_in_the_large_cell": -0.02}, "below_conduction_band_in_HSE06_eV": 2.88}], "parts_alone": {"F_N": {"stable_charges_in_HSE06": [2, 0], "charge_transition_levels": [{"transition": "(+2/0)", "above_valence_band_eV": {"HSE06": 2.68, "r2SCAN": 2.09, "r2SCAN_in_the_large_cell": 2.09}, "below_conduction_band_in_HSE06_eV": 0.51}], "levels_of_metastable_charges_between": [{"transition": "(+2/+1)", "above_valence_band_eV": {"HSE06": 2.89, "r2SCAN": 2.27, "r2SCAN_in_the_large_cell": 2.28}, "below_conduction_band_in_HSE06_eV": 0.31}, {"transition": "(+1/0)", "above_valence_band_eV": {"HSE06": 2.48, "r2SCAN": 1.91, "r2SCAN_in_the_large_cell": 1.91}, "below_conduction_band_in_HSE06_eV": 0.72}]}, "Li_Ga": {"stable_charges_in_HSE06": [1, 0, -1, -2], "charge_transition_levels": [{"transition": "(+1/0)", "above_valence_band_eV": {"HSE06": 0.05, "r2SCAN": -0.15, "r2SCAN_in_the_large_cell": -0.08}, "below_conduction_band_in_HSE06_eV": 3.15}, {"transition": "(0/-1)", "above_valence_band_eV": {"HSE06": 0.59, "r2SCAN": 0.26, "r2SCAN_in_the_large_cell": 0.24}, "below_conduction_band_in_HSE06_eV": 2.61}, {"transition": "(-1/-2)", "above_valence_band_eV": {"HSE06": 1.17, "r2SCAN": 0.72, "r2SCAN_in_the_large_cell": 0.72}, "below_conduction_band_in_HSE06_eV": 2.03}]}}, "states": [{"method": "HSE06", "charge": 2, "stable_for_fermi_levels_eV": null, "net_spin_μB": 2, "structure": "One Li lies on a 4-fold site of Ga, with 3 N at 1.92 to 2.27 Å and 1 F at 1.94 Å. One F lies on a 4-fold site of N, with 1 Li at 1.94 Å and 3 Ga at 2.13 to 2.28 Å. Those two atoms are 1.94 Å apart. Its largest moments, in μB, are 0.75 on N and 0.73 on N.", "energy_eV": {"HSE06": 3155.849}, "of_which_Kumagai_Oba_correction_eV": 0.427}, {"method": "HSE06", "charge": 1, "stable_for_fermi_levels_eV": [0.0, 0.31], "net_spin_μB": 1, "structure": "One F lies on a 4-fold site of N, with 1 Li at 2.07 Å and 3 Ga at 2.12 to 2.26 Å. One Li lies on a 4-fold site of Ga, with 3 N at 1.92 to 2.37 Å and 1 F at 2.07 Å. Those two atoms are 2.07 Å apart. Its largest moments, in μB, are 0.77 on N.", "energy_eV": {"HSE06": 3155.624}, "of_which_Kumagai_Oba_correction_eV": 0.055, "nearest_atoms": ["F 0.00 1.01 -0.22", "Li 0.00 -1.01 0.22", "N 1.65 -1.87 -0.23", "N -1.65 -1.87 -0.23", "Ga -1.78 1.93 0.47", "Ga 1.78 1.93 0.47", "Ga 0.00 0.89 -2.48", "N 0.00 -0.94 2.59"]}, {"method": "HSE06", "charge": 0, "stable_for_fermi_levels_eV": [0.31, 3.2], "net_spin_μB": 0, "structure": "One F lies on a 4-fold site of N, with 3 Ga at 2.11 to 2.18 Å and 1 Li at 2.28 Å. One Li lies on a 4-fold site of Ga, with 3 N at 1.96 to 1.98 Å and 1 F at 2.28 Å. Those two atoms are 2.28 Å apart.", "energy_eV": {"HSE06": 3155.938}, "of_which_Kumagai_Oba_correction_eV": 0, "nearest_atoms": ["F 0.00 1.08 -0.36", "Li 0.00 -1.08 0.36", "N -1.66 -1.86 -0.35", "N 1.66 -1.86 -0.34", "N 0.00 -0.91 2.33", "Ga 1.77 1.94 0.39", "Ga -1.77 1.94 0.39", "Ga 0.00 0.91 -2.54"], "next_state_found": {"method": "HSE06", "higher_by_eV": {"HSE06": 0.06}, "net_spin_μB": 0, "structure": "One Li lies on a 4-fold site of Ga, with 3 N at 1.96 Å and 1 F at 2.30 Å. One F lies on a 4-fold site of N, with 3 Ga at 2.13 Å and 1 Li at 2.30 Å. Those two atoms are 2.30 Å apart."}}, {"method": "HSE06", "charge": -1, "stable_for_fermi_levels_eV": null, "net_spin_μB": 1, "structure": "One F lies 0.63 Å from a 4-fold site of N, with 2 Ga at 1.97 to 1.99 Å and 1 Li at 1.98 Å. One Li lies on a 4-fold site of Ga, with 1 F at 1.98 Å and 3 N at 1.98 to 2.01 Å. Those two atoms are 1.98 Å apart. Its largest moments, in μB, are 0.38 on Ga and 0.13 on F.", "energy_eV": {"HSE06": 3159.694}, "of_which_Kumagai_Oba_correction_eV": 0.267}, {"method": "HSE06", "charge": -2, "stable_for_fermi_levels_eV": null, "net_spin_μB": 0, "structure": "One F lies between the sites, with 1 Li at 1.87 Å and 2 Ga at 1.87 to 2.17 Å. One Li lies on a 4-fold site of Ga, with 1 F at 1.87 Å and 3 N at 1.98 to 2.03 Å. Those two atoms are 1.87 Å apart.", "energy_eV": {"HSE06": 3162.913}, "of_which_Kumagai_Oba_correction_eV": 0.851}], "search": {"charges_tried": [-2, -1, 0, 1, 2, 3, 4], "r2SCAN_relaxations_in_the_small_cell": 331, "r2SCAN_relaxations_in_the_main_cell": 38, "HSE06_relaxations": 15}, "host_crystal": {"lattice": "relaxed in r²SCAN", "primitive_cell_Å": ["3.1830 0.0000 0.0000", "-1.5915 2.7566 0.0000", "0.0000 0.0000 5.1833"], "atoms_Å": ["Ga 0.0000 1.8377 0.0001", "Ga 1.5915 0.9189 2.5917", "N 0.0000 1.8377 1.9530", "N 1.5915 0.9189 4.5447"], "static_permittivity_in_r2SCAN_xx_yy_zz": [9.6, 9.6, 10.6], "supercells": {"small": {"atoms": 72, "nearest_image_Å": 9.9}, "main": {"atoms": 156, "nearest_image_Å": 12.6, "matrix": [[3, -1, 1], [-2, -3, 2], [1, -2, -2]], "k_point": [0.23, 0.27, 0.25]}, "large": {"atoms": 312, "nearest_image_Å": 16.4}}}, "notes_on_the_results": {"notes_with_values_in_HSE06_unless_they_name_another_method": ["Li_Ga(+1) has another spin within 0.1 eV, so its spin is undecided.", "Li_Ga(+3) has a state in which atoms of the host have joined or left their sites to take the further holes, which isn't counted. It would lie under the less positive charges for a Fermi level below 0.22 eV.", "Li_Ga(+4) has a state in which atoms of the host have joined or left their sites to take the further holes, which isn't counted. It would lie under the less positive charges for a Fermi level below 0.18 eV."]}, "run_times": ["search of many r²SCAN relaxations, four at a time, in the small cell, 11 runs (72 atoms): 623 to 1,644 s each on 16 vCPUs (AMD EPYC, Intel Xeon).", "r²SCAN relaxation, in the main cell, 45 runs: 49 to 237 s each on 8 vCPUs (AMD EPYC, Intel Xeon).", "HSE06 band edges, in the primitive cell (4 atoms): 11 s on 32 vCPUs (AMD EPYC).", "r²SCAN band edges, in the primitive cell, 2 runs (4 atoms): 6 to 9 s each on 32 vCPUs (AMD EPYC).", "HSE06 relaxation, in the main cell, 16 runs: 6 to 18 s each on one H100.", "r²SCAN relaxation, in the large cell: 58 s on 32 vCPUs (AMD EPYC).", "r²SCAN relaxation, in the large cell, 2 runs: 6 to 13 s each on one H100."]}